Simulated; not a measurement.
{"formula": "Dy2NiSn6", "space_group": "Cmmm", "property": "electric field gradients and quadrupole couplings", "method": {"name": "r²SCAN", "program": "our DFT code", "known_error": "In our tests on 74 crystals, 83 quadrupole couplings of various elements lay typically 10% from the measured ones, and within 25% four times in five, though small ones can be far off."}, "notes": ["The gradients are for atoms at rest. Vzz is the tensor's principal value of largest size. A coupling is the size of eQVzz/h, for the isotope's tabulated quadrupole moment Q (Stone, IAEA, INDC(NDS)-0833, 2021). A site's number counts its element's sites in the structure's order.", "Spin–orbit coupling is left out, which can move the gradients at and beside Sn. In our tests it moved some heavy elements' by next to nothing, and Bi's in Bi₂Se₃ by over half.", "The gradient at Ni is less sure than the known error says. In our repeats of gradients over 0.3 × 10²¹ V/m² that passed our other checks, our DFT code's and VASP's sizes differed by over a quarter at 17 of 48 sites of Ni and 12 of 44 of Ir, against 4% of all others.", "In our tests on five metals of lanthanides with 4f in the core, each relaxed in both codes, our DFT code's and VASP's gradients at atoms other than the lanthanide and Pt differed by up to a quarter, and small ones and their asymmetries by more.", "Any hyperfine field from the 4f moments of Dy is left out.", "The remaining notes are on the crystal's structure and ground state.", "Dy is calculated as trivalent, with its 4f electrons held in the core, so their moment and levels are left out. Its PAW file is pslibrary's, regenerated with an added f projector that was set by agreement with VASP.", "The ground state's values with spin–orbit coupling are our DFT code's without it, plus the changes that VASP finds in r²SCAN, since our DFT code can't add it with our PAW files that hold 4f electrons in the core."], "caution": "Some of these results are doubtful; see the notes after them.", "structure": {"cell": {"a": 4.325, "b": 22.806, "c": 4.384}, "sites": [["Dy", "4i", 0, 0.1755, 0], ["Ni", "2c", 0.5, 0, 0.5], ["Sn", "4i", 0, 0.4318, 0], ["Sn", "4j", 0, 0.0688, 0.5], ["Sn", "4j", 0, 0.2934, 0.5]], "relaxed_in": "r²SCAN", "starting_structure": "a calculated one from the Materials Project"}, "values": {"sites": {"Dy": {"Vzz_1e21_V_per_m2": null}, "Ni": {"Vzz_1e21_V_per_m2": -2.47, "asymmetry": 0.06, "Vzz_axis": "along b", "isotope": "61Ni", "quadrupole_coupling_size_MHz": 9.69, "highest_NQR_line_MHz": 4.85}, "Sn1": {"Vzz_1e21_V_per_m2": -6.47, "asymmetry": 0.88}, "Sn2": {"Vzz_1e21_V_per_m2": 7.36, "asymmetry": 0.84}, "Sn3": {"Vzz_1e21_V_per_m2": -16.3, "asymmetry": 0.83}}}, "ground_state": {"method": "r²SCAN", "program": "our DFT code", "energy_above_hull_meV_per_atom": 0, "magnetic_order_without_4f_moments": "none"}, "notes_on_the_results": {"notes": ["In 10²¹ V/m², Vzz comes out as −1.61 (asymmetry 0.67) at Dy. That isn't given as a value, since the 4f electrons are frozen as a round shell, which leaves out their own gradient.", "By Löwdin's projections, Ni's d orbitals hold 8.95 electrons, and dxy + dx²−y² − (dxz + dyz)/2 − dz² is −0.08, with z along the axis of Vzz. These counts move charge from anions to cations, so they compare only between sites with like neighbours, and to about 0.03 electron. A positive imbalance makes Vzz more positive, but uneven p orbitals, which aren't counted, often outweigh it.", "At Sn1, Sn2 and Sn3, a coarser mesh of k-points may change the gradient by up to a quarter, or by 0.04 × 10²¹ V/m² where it is small.", "Where the asymmetry is near 1, Vzz's sign and axis say little."]}, "run_times": {"this_property": ["Our DFT code, r²SCAN single point with electric field gradients, 2 runs (9 atoms): 20 s (880 k-points) and 38 s (1,980 k-points) on 16 vCPUs (AMD EPYC).", "Our DFT code, r²SCAN single point (9 atoms, 480 k-points): 48 s on 4 vCPUs (AMD EPYC).", "Together these used 19 vCPU-minutes."]}}